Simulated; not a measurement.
{"formula": "Ti3GeC2", "space_group": "P6_3/mmc", "property": "formation and cohesive energy", "units": {"formation energy": "eV per atom", "cohesive energy": "eV per atom"}, "notes": ["These energies are for 0 K, without zero-point motion, and without spin–orbit coupling unless their method names it.", "The starting structure is a calculated one from the Materials Project, with 12 atoms in the primitive cell.", "Each ground state has the lowest of a few collinear magnetic orders, which needn't be the real crystal's.", "A method without structure_from relaxed the crystal itself. Its time sums all of its runs on this crystal, with any search of magnetic orders. A method with structure_from starts from that ground state, whose runs its time leaves out, and so does one with relaxed_again_from, which then relaxes the crystal by its own method. Runs on elements and free atoms, which many crystals share, are mostly left out too. Machines differ, so like runs' times can differ severalfold. K-points are counted before symmetry."], "calculated": {"the local density approximation": [{"method": "LDA", "program": "our DFT code", "notes": ["Its PAW files were made for PBE, and in tests two programs' LDA formation energies typically differed by 0.01 eV per atom, and by 0.02 in oxides."], "values": {"formation energy": -0.953}, "magnetic_order": "none", "vCPU_hours": 0.061, "longest_run": "Our DFT code, LDA single point with band energies (12 atoms, 507 k-points, bands at 162 k-points): 12 s on 4 vCPUs (Intel Xeon)"}], "GGAs": [{"method": "BLYP", "program": "our DFT code", "values": {"formation energy": -0.789}, "magnetic_order": "none", "vCPU_hours": 0.072, "longest_run": "Our DFT code, BLYP single point with band energies (12 atoms, 441 k-points, bands at 153 k-points): 13 s on 4 vCPUs (Intel Xeon)"}, {"method": "PBE", "program": "our DFT code", "values": {"formation energy": -0.855}, "magnetic_order": "none", "vCPU_hours": 0.064, "longest_run": "Our DFT code, PBE single point with band energies (12 atoms, 507 k-points, bands at 153 k-points): 12 s on 4 vCPUs (Intel Xeon)"}, {"method": "PBEsol", "program": "our DFT code", "values": {"formation energy": -0.932}, "magnetic_order": "none", "vCPU_hours": 0.069, "longest_run": "Our DFT code, PBEsol single point with band energies (12 atoms, 507 k-points, bands at 153 k-points): 13 s on 4 vCPUs (Intel Xeon)"}, {"method": "revPBE", "program": "our DFT code", "values": {"formation energy": -0.82}, "magnetic_order": "none", "vCPU_hours": 0.069, "longest_run": "Our DFT code, revPBE single point with band energies (12 atoms, 507 k-points, bands at 153 k-points): 13 s on 4 vCPUs (Intel Xeon)"}, {"method": "RPBE", "program": "our DFT code", "values": {"formation energy": -0.808}, "magnetic_order": "none", "vCPU_hours": 0.062, "longest_run": "Our DFT code, RPBE relaxation (12 atoms, 432 k-points, 5 steps): 11 s on 4 vCPUs (AMD EPYC)"}], "GGAs with dispersion forces": [{"method": "BEEF-vdW", "program": "VASP 6.6.1", "values": {"formation energy": -0.823}, "magnetic_order": "none"}, {"method": "optB86b-vdW", "program": "VASP 6.6.1", "values": {"formation energy": -0.939}, "magnetic_order": "none"}, {"method": "optB88-vdW", "program": "VASP 6.6.1", "values": {"formation energy": -0.922}, "magnetic_order": "none"}, {"method": "PBE+D3", "program": "our DFT code", "values": {"formation energy": -0.914}, "magnetic_order": "none", "vCPU_hours": 0.07, "longest_run": "Our DFT code, PBE+D3 single point with band energies (12 atoms, 507 k-points, bands at 153 k-points): 13 s on 4 vCPUs (Intel Xeon)"}, {"method": "rev-vdW-DF2", "program": "VASP 6.6.1", "values": {"formation energy": -0.926}, "magnetic_order": "none"}, {"method": "revPBE+D3", "program": "our DFT code", "values": {"formation energy": -0.946}, "magnetic_order": "none", "vCPU_hours": 0.067, "longest_run": "Our DFT code, revPBE+D3 relaxation (12 atoms, 432 k-points, 6 steps): 12 s on 4 vCPUs (Intel Xeon)"}, {"method": "rVV10", "program": "VASP 6.6.1", "values": {"formation energy": -0.797}, "magnetic_order": "none"}, {"method": "vdW-DF-cx", "program": "VASP 6.6.1", "values": {"formation energy": -0.965}, "magnetic_order": "none"}, {"method": "vdW-DF2", "program": "VASP 6.6.1", "values": {"formation energy": -0.732}, "magnetic_order": "none"}, {"method": "vdW-DF3-opt2", "program": "VASP 6.6.1", "values": {"formation energy": -0.932}, "magnetic_order": "none"}], "meta-GGAs": [{"method": "LAK", "program": "VASP 6.6.1", "values": {"formation energy": -0.828}, "magnetic_order": "none", "notes_on_the_results": {"notes": ["Its formation energy is from ω-Ti (space group P6/mmm, ferrimagnetic in LAK, unlike the real metal; LAK puts this form 16 meV per atom lower than hcp Ti), Ge (space group Fd-3m) and graphite (space group P6_3/mmc)."]}}, {"method": "MS2", "program": "VASP 6.6.1", "values": {"formation energy": -0.919}, "magnetic_order": "none"}, {"method": "OFR2", "program": "VASP 6.6.1", "notes": ["In our tests this functional took one or more elements, which it isn't run on, to energies that seem too low by over 0.1 eV per atom. A compound could do the same."], "values": {"formation energy": -0.976}, "magnetic_order": "none"}, {"method": "revTPSS", "program": "VASP 6.6.1", "notes": ["In our tests this functional took one or more elements, which it isn't run on, to energies that seem too low by over 0.1 eV per atom. A compound could do the same."], "values": {"formation energy": -0.98}, "magnetic_order": "none"}, {"method": "r²SCAN", "program": "our DFT code", "values": {"formation energy": -0.952, "cohesive energy": 6.48}, "magnetic_order": "none", "vCPU_hours": 0.15, "longest_run": "Our DFT code, r²SCAN single point with band energies (12 atoms, 507 k-points, bands at 153 k-points): 14 s on 16 vCPUs (Intel Xeon)", "notes_on_the_results": {"notes": ["Its formation energy is from ω-Ti (space group P6/mmm, lower in r²SCAN than its usual form), Ge (space group Fd-3m) and graphite (space group P6_3/mmc)."]}}, {"method": "r²SCAN", "program": "VASP 6.6.1", "values": {"formation energy": -0.954, "cohesive energy": 6.47}, "magnetic_order": "none", "notes_on_the_results": {"notes": ["Its formation energy is from ω-Ti (space group P6/mmm, lower in r²SCAN than its usual form), Ge (space group Fd-3m) and graphite (space group P6_3/mmc)."]}}, {"method": "r²SCAN+D3", "program": "our DFT code", "values": {"formation energy": -0.978}, "magnetic_order": "none", "vCPU_hours": 0.14, "longest_run": "Our DFT code, r²SCAN+D3 relaxation (12 atoms, 432 k-points, 6 steps): 15 s on 16 vCPUs (Intel Xeon)"}, {"method": "r²SCAN+D4", "program": "our DFT code", "values": {"formation energy": -0.978}, "magnetic_order": "none", "vCPU_hours": 0.14, "longest_run": "Our DFT code, r²SCAN+D4 single point (12 atoms, 288 k-points, spin-polarised, light settings): 12 s on 4 vCPUs (AMD EPYC)"}, {"method": "r²SCAN+rVV10", "program": "our DFT code", "values": {"formation energy": -0.981, "cohesive energy": 6.69}, "magnetic_order": "none", "vCPU_hours": 0.16, "longest_run": "Our DFT code, r²SCAN+rVV10 single point with band energies (12 atoms, 507 k-points, bands at 153 k-points): 16 s on 16 vCPUs (Intel Xeon)", "notes_on_the_results": {"notes": ["Its formation energy is from ω-Ti (space group P6/mmm, lower in r²SCAN+rVV10 than its usual form), Ge (space group Fd-3m) and graphite (space group P6_3/mmc)."]}}, {"method": "r²SCAN-L", "program": "VASP 6.6.1", "notes": ["In our tests this functional took one or more elements, which it isn't run on, to energies that seem too low by over 0.1 eV per atom. A compound could do the same."], "values": {"formation energy": -0.905}, "magnetic_order": "none"}, {"method": "SCAN", "program": "VASP 6.6.1", "values": {"formation energy": -0.962}, "magnetic_order": "none", "notes_on_the_results": {"notes": ["Its formation energy is from ω-Ti (space group P6/mmm, ferrimagnetic in SCAN, unlike the real metal; SCAN puts this form 27 meV per atom lower than hcp Ti), Ge (space group Fd-3m) and graphite (space group P6_3/mmc)."]}}], "hybrid functionals": [{"method": "HSE06", "program": "our DFT code", "values": {"formation energy": -0.96}, "magnetic_order": "none", "vCPU_hours": 3.1, "longest_run": "Our DFT code, HSE06 relaxation (12 atoms, 128 k-points, 6 steps): 6.1 min on 16 vCPUs (AMD EPYC)", "notes_on_the_results": {"notes": ["Its formation energy is from ω-Ti (space group P6/mmm, ferrimagnetic in the lowest state that our search found in HSE06, unlike the real metal; HSE06 puts this form 38 meV per atom lower than hcp Ti), Ge (space group Fd-3m) and graphite (space group P6_3/mmc)."]}}, {"method": "HSE06+D3", "program": "our DFT code", "values": {"formation energy": -1.038}, "magnetic_order": "none", "vCPU_hours": 2.1, "longest_run": "Our DFT code, HSE06+D3 relaxation (12 atoms, 128 k-points, 6 steps): 2.5 min on 16 vCPUs (AMD EPYC)", "notes_on_the_results": {"notes": ["Its formation energy is from ω-Ti (space group P6/mmm, ferrimagnetic in the lowest state that our search found in HSE06+D3, unlike the real metal; HSE06+D3 puts this form 37 meV per atom lower than hcp Ti), Ge (space group Fd-3m) and graphite (space group P6_3/mmc)."]}}, {"method": "HSEsol", "program": "our DFT code", "values": {"formation energy": -1.018}, "magnetic_order": "none", "vCPU_hours": 1.7, "longest_run": "Our DFT code, HSEsol relaxation (12 atoms, 128 k-points, 6 steps): 2.5 min on 16 vCPUs (AMD EPYC)", "notes_on_the_results": {"notes": ["Its formation energy is from ω-Ti (space group P6/mmm, ferrimagnetic in the lowest state that our search found in HSEsol, unlike the real metal; HSEsol puts this form 27 meV per atom lower than hcp Ti), Ge (space group Fd-3m) and graphite (space group P6_3/mmc)."]}}, {"method": "r²SCAN0", "program": "our DFT code", "values": {"formation energy": -0.977}, "magnetic_order": "ferromagnetic, too faint to trust", "vCPU_hours": 4.2, "longest_run": "Our DFT code, r²SCAN0 relaxation (12 atoms, 128 k-points, spin-polarised, 6 steps): 6.5 min on 16 vCPUs (AMD EPYC)", "notes_on_the_results": {"notes": ["Its formation energy is from ω-Ti (space group P6/mmm, ferrimagnetic in the lowest state that our search found in r²SCAN0, unlike the real metal; r²SCAN0 puts this form 99 meV per atom lower than hcp Ti), Ge (space group Fd-3m) and graphite (space group P6_3/mmc)."]}}, {"method": "r²SCANh", "program": "our DFT code", "values": {"formation energy": -0.967}, "magnetic_order": "ferromagnetic, too faint to trust", "vCPU_hours": 4.8, "longest_run": "Our DFT code, r²SCANh relaxation (12 atoms, 128 k-points, spin-polarised, 5 steps): 8.0 min on 16 vCPUs (AMD EPYC)", "notes_on_the_results": {"notes": ["Its formation energy is from ω-Ti (space group P6/mmm, ferrimagnetic in the lowest state that our search found in r²SCANh, unlike the real metal; r²SCANh puts this form 41 meV per atom lower than hcp Ti), Ge (space group Fd-3m) and graphite (space group P6_3/mmc)."]}}]}, "without_a_value": [{"methods": ["AM05 in VASP"], "why": "It ran, and gave no value of this that we count. Its report says: Elemental C couldn't be calculated in AM05, so there is no formation energy."}]}